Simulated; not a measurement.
{"formula": "Ni5SiB", "space_group": "P4/mmm", "property": "orbital make-up of the electronic states", "method": {"name": "r²SCAN, with Löwdin's projections of the states", "program": "our DFT code", "known_error": "In our tests on 61 crystals, our DFT code and VASP agreed within 0.05 eV on a centre and 1 point on a share nine times in ten, but another choice of orbitals often changes a share by 10 to 60% of itself, and typically moves a centre by 0.1 eV, or by 0.3 for an early metal's d and 0.7 for a metal's p."}, "notes": ["Our DFT code projects the states on free atoms' orbitals, made orthogonal by Löwdin's method, and our own script averages over energy, so counts and shares are approximate.", "A shell's centre is the mean energy of the middle 80% of its filled states, over all its element's atoms, and its marks are the means around their 10% and 90% points. Its count includes its share of the bonds, so a formally empty shell has one too.", "Energies are from the Fermi level, and states are counted down to −12 eV, or −17 for Si 3p and B 2p. A shell may have gaps between its marks, so its centre is a mean and needn't be a level. Weight in a distant band can pull a mark far out, and the centre too.", "Densities of states are of both spins, and are converged to about 5%, except beside narrow peaks and in dips. Those at the Fermi level are averaged over about 0.1 eV, so beside a steep edge they take in its tail.", "The rest of the states lies in shells that aren't named, such as most elements' outer s, or in no orbital, as between the atoms. Most metals' empty p shells aren't projected on, so their neighbours' counts and shares take in part of that weight."], "caution": "The crystal's structure or ground state is in some doubt; see the notes after the results.", "structure": {"cell": {"a": 3.43, "c": 5.902}, "sites": [["Ni", "1a", 0, 0, 0], ["Ni", "4i", 0, 0.5, 0.2968], ["Si", "1c", 0.5, 0.5, 0], ["B", "1b", 0, 0, 0.5]], "relaxed_in": "r²SCAN", "starting_structure": "a calculated one from the Alexandria database"}, "values": {"filled_shells": {"Ni 3d": {"electrons_per_atom": 8.8, "centre_eV": -2.06, "lower_mark_eV": -4.3, "upper_mark_eV": -0.6}, "Si 3p": {"electrons_per_atom": 3.0, "centre_eV": -4.94, "lower_mark_eV": -7.4, "upper_mark_eV": -2.2}, "B 2p": {"electrons_per_atom": 2.9, "centre_eV": -4.15, "lower_mark_eV": -6.3, "upper_mark_eV": -1.1}}, "states_at_the_fermi_level_per_eV_per_atom": 0.69, "mean_states_per_eV_per_atom_in_ranges_from_the_fermi_level": {"−1.5 to 0 eV": 1.8, "−0.3 to 0 eV": 1.17, "0 to 0.3 eV": 0.38, "0 to 1.5 eV": 0.32}, "shares_at_the_fermi_level_percent": {"Ni 3d": 85, "B 2p": 5, "Si 3p": 3, "the rest": 8}, "states_at_the_fermi_level_per_eV_per_atom_of_its_element": {"Ni 3d": 0.82, "Si 3p": 0.13, "B 2p": 0.22}}, "ground_state": {"method": "r²SCAN", "program": "our DFT code", "energy_above_hull_meV_per_atom": 30, "magnetic_order": "ferromagnetic", "kind_of_order_is_decided_in_this_method": false}, "notes_on_the_results": {"notes": ["Within 1.5 eV of the Fermi level the density of states, per eV and atom and averaged over about 0.1 eV, is highest (2.38) at −1.25 eV. It stays above half of that from −2.12 to −0.53 eV, which reaches beyond those 1.5 eV. Within 1.5 eV of the Fermi level it is lowest (0.16) at +0.45 eV.", "The remaining notes are on the crystal's structure and ground state.", "The magnetic order is undecided, since the lowest states are too close to rank with confidence. DFT often gives a metal weak moments that the real one lacks, so this one's may not be real."]}, "run_times": {"this_property": ["Our DFT code, r²SCAN single point with density of states (7 atoms, 600 k-points, 3,971-point k-mesh for the density of states, spin-polarised): 33 s on 16 vCPUs (AMD EPYC)."]}}